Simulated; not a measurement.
{"subject": "Diffusion of one Cu adatom on Pt(100)", "series": ["Adatoms on Pt(100), in which the adatom changes", "Cu adatoms on metals' fcc (100) faces, in which the substrate's metal changes"], "substrate": "The cell has Pt₈₀ and one adatom, in 11.10 × 11.10 Å at 90°, and is 23.4 Å high. It was cut from the fcc crystal (a = 3.926 Å in r²SCAN+rVV10), with close-packed rows along x, and its lowest 32 atoms are held. The clean slab was relaxed in each semilocal method, also from one random shake, which found nothing lower by over 0.02 eV. No other reconstruction was tried, whatever the real face does.", "method": {"r²SCAN+rVV10": "Plane-wave PAW in the DFT code, with a cutoff of 570 eV (the middle of a smooth one), 3 × 3 k-points centred on Γ, Gaussian smearing of 0.15 eV extrapolated to zero, and a dipole correction. Sites and saddles were run without spin, unless a test of each found a lower magnetic state. Each site and saddle is converged to 0.03 eV/Å on DFT's own forces, and each saddle's DFT curvature along its path is negative or nearly zero, unless a doubt says otherwise. Forces had an SCF tolerance of 1e-6 eV an atom, which is looser than the default. Each energy had the default, and the program's search for lower electronic states.", "PBEsol": "Converged in the same way at its own lattice constant (-0.2%), with a cutoff of 420 eV. Its points began at r²SCAN+rVV10's, and it had no search of its own for other sites or paths.", "RPBE": "Converged in the same way at its own lattice constant (+1.7%), with a cutoff of 420 eV. Its points began at r²SCAN+rVV10's, and it had no search of its own for other sites or paths.", "search": "The learned potential PET-MAD-S v1.6.0, corrected to this case's 16 r²SCAN+rVV10 points, proposed the structures. From 5 unlike places it found 1 site and traced 1 path between sites, and 2 exchanges with one surface atom, of which DFT followed the lowest if it came within about 0.6 eV of the hops. Every energy here is DFT's, but which sites a saddle joins, and the stability of each point in other directions, rest on that corrected potential.", "left_out": "The energies have no zero-point or thermal part, and no spin–orbit coupling. The cell is neutral, and the surface has no defects but those named."}, "known_errors": ["Against 87 measured barriers on flat faces, mostly of metals, r²SCAN+rVV10's median error is 26% (0.08 eV), more often too high than too low, which misses our mark of 20%. Between cases that share an adatom or a substrate and differ by over 0.1 eV, it has the right order in 169 of 186 pairs, with a mean error of 47% of the mean difference. The measurements have errors too, and those of different laboratories sometimes differ severalfold. On the 67 that all three have, the median errors are 25% in r²SCAN+rVV10, 26% in PBEsol and 19% in RPBE.", "Against 26 measured adsorption energies of metal atoms, nearly all on metals, r²SCAN+rVV10's median error is 26% (0.53 eV; always guessing the measured median gives 15%), and it binds too strongly in 21. That misses our mark of 10%.", "A harder search from other starts, begun on another potential, was made for 24 random cases of this sort. It changed none of 31 barriers by over 0.03 eV, and 2 more had a value in only one of the searches. Rearranged structures are only met by chance, and it met one over 0.1 eV below the usual search's lowest in 1 of those cases. In one its lowest site was 1.6 eV (20%) higher.", "In 15 random cases on flat metals, two more layers with a finer k-mesh and more vacuum changed barriers by a mean of 0.01 eV (2% of their mean size) and at most 0.03 eV, and adsorption energies by a mean of 0.04 eV (1% or less of their mean size) and at most 0.14 eV. In 1 case the larger cell gave no barrier. In one more the two cells' lowest sites were unlike structures, 2.8 eV apart.", "In 11 random cases on flat metals, a wider cell changed barriers by a mean of 0.01 eV (3% of their mean size) and at most 0.07 eV, and adsorption energies by a mean of 0.04 eV (1% of their mean size) and at most 0.11 eV. In one more the two cells' lowest sites were unlike structures, 1.1 eV apart."], "meanings": "An adsorption energy is from the clean slab and the free atom, and is negative where the atom binds. A barrier for hopping is the highest saddle on the lowest route that was found from the adatom's lowest site to a copy of it, less that site's energy. A structure counts as rearranged, and not as a site, if an atom of the slab has left its place, or if the adatom lies over 2 Å below where it would touch the slab from above (by covalent radii). In an exchange the adatom takes a surface atom's place, and that atom becomes the adatom. Its barrier also counts from the lowest site.", "energies_eV": {"barrier for hopping, in the easiest direction": {"r²SCAN+rVV10": 0.829, "PBEsol": 0.853, "RPBE": 0.673}, "barrier for exchange with a surface atom": {"r²SCAN+rVV10": 0.796, "PBEsol": 0.922, "RPBE": 0.656}, "adsorption energy": {"r²SCAN+rVV10": -4.404, "PBEsol": -4.302, "RPBE": -3.32}}, "agreement_between_methods": ["The barrier for hopping spans 0.180 eV among these 3 methods, or 23% of their mean size.", "The adsorption energy spans 1.084 eV among these 3 methods, or 27% of their mean size.", "Of the easiest hop and exchange, the easiest hop is lower in PBEsol, while exchange is lower in r²SCAN+rVV10, while the two lie within 0.02 eV in RPBE.", "They agree on the sign of each energy that more than one of them gives."], "rates_per_second": {"about": "At 25, 100, 250 and 400 °C, for crossing one copy of that saddle from the site that its barrier counts from, by transition-state theory with no tunnelling or recrossing. Every method takes r²SCAN+rVV10's prefactors, which treat the adatom alone, on a held slab, as a quantum harmonic oscillator. The prefactors haven't been checked against measurements, and an error of 0.1 eV in a barrier changes a rate 49-fold at 25 °C and 5.6-fold at 400 °C.", "hopping, in the easiest direction": {"prefactor": "3.9e12, 3.9e12, 3.9e12, 3.9e12 (from vibrations of 4.5, 4.5 and 5.2 THz at the site, and 4.5 and 6.1 THz across the saddle)", "r²SCAN+rVV10": "3.8e-2, 2.5e1, 4.0e4, 2.4e6", "PBEsol": "1.5e-2, 1.2e1, 2.4e4, 1.6e6", "RPBE": "1.7e1, 3.2e3, 1.3e6, 3.6e7", "fastest_over_slowest": "1.1e3, 2.7e2, 54, 22"}, "exchange with a surface atom": {"prefactor": "3.9e12, 3.9e12, 3.9e12, 3.9e12 (assumed to be that for hopping in the easiest direction, so these rates may be tenfold off or more)", "r²SCAN+rVV10": "1.4e-1, 7.0e1, 8.4e4, 4.3e6", "PBEsol": "1.0e-3, 1.4e0, 5.1e3, 4.9e5", "RPBE": "3.2e1, 5.4e3, 1.9e6, 4.8e7", "fastest_over_slowest": "3.1e4, 3.9e3, 3.7e2, 98"}}, "routes_in_r²SCAN+rVV10": {"barrier for hopping, in the easiest direction": "Routes of this height span the whole plane. On the corrected potential one of them has 1 move, of 2.8 Å, and advances by (2.8, 0.0) Å.", "barrier for exchange with a surface atom": "On the corrected potential the Pt atom that is pushed out ends 3.9 Å from where the adatom was."}, "sites_and_saddles_in_r²SCAN+rVV10": {"lowest site": {"place": "a fourfold hollow", "nearest_neighbours_A": "4 Pt at 2.50", "height_over_the_clean_slab's_outermost_atom_A": 1.49, "most_displaced_atom_of_the_slab": "Pt, by 0.08 Å", "adatom's_Bader_charge_e": 0.36, "adatom's_Hirshfeld_moment_muB": 0.0, "change_in_the_work_function_eV": -0.25, "atoms_around_the_adatom_A": "Cu 0.00 0.00 0.00; Pt 1.44 -1.44 -1.45; Pt -1.44 1.44 -1.45; Pt -1.44 -1.44 -1.45; Pt 1.44 1.44 -1.45; Pt 0.00 0.00 -3.36"}, "saddle of the hop": {"energy_over_the_lowest_site_eV": 0.829, "place": "a bridge", "nearest_neighbours_A": "2 Pt at 2.39", "height_over_the_clean_slab's_outermost_atom_A": 1.88, "most_displaced_atom_of_the_slab": "Pt, by 0.11 Å", "adatom's_Bader_charge_e": 0.36, "adatom's_Hirshfeld_moment_muB": 0.0, "change_in_the_work_function_eV": -0.48, "adatom's_rough_share_of_the_motion_along_the_path": 0.95, "atoms_around_the_adatom_A": "Cu 0.00 0.00 0.00; Pt 1.49 0.00 -1.87; Pt -1.49 0.00 -1.87; Pt 1.39 2.77 -1.86; Pt 1.39 -2.77 -1.86; Pt -1.39 2.77 -1.86; Pt -1.39 -2.77 -1.86; Pt 0.00 1.38 -3.77; Pt 0.00 -1.38 -3.77"}, "saddle of the exchange": {"energy_over_the_lowest_site_eV": 0.796, "nearest_neighbours_A": "1 Pt at 2.42, 2 Pt at 2.46, 1 Pt at 2.66", "height_over_the_clean_slab's_outermost_atom_A": 0.68, "most_displaced_atom_of_the_slab": "Pt, by 1.85 Å, with its neighbours 1 Cu at 2.42, 2 Pt at 2.51, 1 Pt at 2.83 Å", "adatom's_Bader_charge_e": 0.38, "adatom's_Hirshfeld_moment_muB": 0.0, "change_in_the_work_function_eV": -0.08, "adatom's_rough_share_of_the_motion_along_the_path": 0.66, "atoms_around_the_adatom_A": "Cu 0.00 0.00 0.00; Pt -1.67 -1.67 0.56; Pt 2.23 -0.79 -0.66; Pt -0.79 2.23 -0.66; Pt 0.64 0.64 -2.50; Pt 2.02 2.02 -0.64; Pt -2.05 0.66 -2.50; Pt 0.66 -2.05 -2.50; Pt -0.63 -3.59 -0.66; Pt -3.59 -0.63 -0.66; Pt -2.04 -2.04 -2.51; Pt 2.13 -3.52 -0.68; Pt -3.52 2.13 -0.68"}, "end of the exchange": {"nearest_neighbours_A": "1 Pt at 2.54, 1 Pt at 2.61, 2 Pt at 2.68, 2 Pt at 2.74, 1 Pt at 2.80, 2 Pt at 2.97", "height_over_the_clean_slab's_outermost_atom_A": 0.02, "most_displaced_atom_of_the_slab": "Pt, by 2.44 Å, with its neighbours 1 Cu at 2.54, 2 Pt at 2.56, 1 Pt at 2.61 Å", "place": "in the place of the atom that it pushed out", "adatom's_Bader_charge_e": 0.42, "adatom's_Hirshfeld_moment_muB": 0.0, "change_in_the_work_function_eV": -0.22, "atoms_around_the_adatom_A": "Cu 0.00 0.00 0.00; Pt -1.44 -1.44 1.52; Pt 1.27 1.27 -1.89; Pt 1.26 -1.46 -1.87; Pt -1.46 1.26 -1.87; Pt 2.74 -0.09 -0.02; Pt -0.09 2.74 -0.02; Pt -1.47 -1.47 -1.87; Pt -2.97 -0.04 0.02; Pt -0.04 -2.97 0.02; Pt 2.69 2.69 -0.03; Pt -0.10 -0.10 -3.87; Pt 2.70 -2.87 -0.02; Pt -2.87 2.70 -0.02; Pt -2.94 -2.94 0.01"}}, "clean_surface": {"work_function_eV": {"r²SCAN+rVV10": 5.83, "PBEsol": 5.8, "RPBE": 5.51}, "top_layer's_d_band_centre_from_the_Fermi_level_eV": {"r²SCAN+rVV10": {"Pt": -2.22}}}, "free_atom": {"moment_muB": {"r²SCAN+rVV10": 1.0, "PBEsol": 1.0, "RPBE": 1.0}}, "run_times": ["r²SCAN+rVV10 relaxation of a bulk metal in the DFT code (1 atoms): 10 s on 8 vCPUs (AMD EPYC).", "r²SCAN+rVV10 relaxation of a clean slab (80 atoms): 942 s on 16 vCPUs (AMD EPYC).", "search for sites and paths on the learned potential PET-MAD-S v1.6.0 (81 atoms): 100 s on 8 vCPUs (Intel Xeon).", "r²SCAN+rVV10 single points that steer the search in the DFT code, 3 runs (81 atoms): 14 to 23 s each on one H100.", "search for sites and paths on the learned potential PET-MAD-S v1.6.0, corrected to the DFT points so far, 3 runs (81 atoms): 165 to 255 s each on 8 vCPUs (AMD EPYC, Intel Xeon).", "r²SCAN+rVV10 points that settle a minimum, and its search for lower states, in the DFT code, 2 runs (81 atoms): 59 to 89 s each on one H100.", "r²SCAN+rVV10 points that settle a saddle, and its search for lower states, in the DFT code, 2 runs (81 atoms): 62 to 73 s each on one H100.", "r²SCAN+rVV10 single point of a clean slab, with the search for lower states, in the DFT code (80 atoms): 872 s on 16 vCPUs (AMD EPYC).", "r²SCAN+rVV10 states of a free atom in the DFT code (1 atoms): 40 s on 8 vCPUs (AMD EPYC).", "r²SCAN+rVV10 single points for the adatom's vibrations in the DFT code, 2 runs (81 atoms): 32 to 39 s each on one H100.", "PBEsol relaxation of a bulk metal in the DFT code (1 atoms): 7 s on 8 vCPUs (AMD EPYC).", "PBEsol relaxation of a clean slab, 2 runs (80 atoms): 21 to 359 s each on 16 vCPUs (AMD EPYC).", "PBEsol single point of a clean slab, with the search for lower states, in the DFT code (80 atoms): 288 s on 16 vCPUs (AMD EPYC).", "PBEsol states of a free atom in the DFT code (1 atoms): 11 s on 8 vCPUs (AMD EPYC).", "PBEsol points that settle a minimum, and its search for lower states, in the DFT code (81 atoms): 31 s on one H100.", "PBEsol points that settle a saddle, and its search for lower states, in the DFT code, 2 runs (81 atoms): 34 to 37 s each on one H100.", "RPBE relaxation of a bulk metal in the DFT code (1 atoms): 8 s on 8 vCPUs (AMD EPYC).", "RPBE relaxation of a clean slab, 2 runs (80 atoms): 20 to 306 s each on 16 vCPUs (AMD EPYC).", "RPBE single point of a clean slab, with the search for lower states, in the DFT code (80 atoms): 298 s on 16 vCPUs (AMD EPYC).", "RPBE states of a free atom in the DFT code (1 atoms): 11 s on 8 vCPUs (AMD EPYC).", "RPBE points that settle a minimum, and its search for lower states, in the DFT code (81 atoms): 32 s on one H100.", "RPBE points that settle a saddle, and its search for lower states, in the DFT code, 2 runs (81 atoms): 37 to 68 s each on one H100."]}